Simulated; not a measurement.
{"formula": "Cs2Pb(CO3)2", "space_group": "R-3m", "property": "electric field gradients and quadrupole couplings", "method": {"name": "r²SCAN", "program": "dft", "known_error": "In our tests on 74 crystals, 83 quadrupole couplings of various elements lay typically 10% from the measured ones, and within 25% four times in five, though small ones can be far off."}, "notes": ["The gradients are for atoms at rest. Vzz is the tensor's principal value of largest size. A coupling is the size of eQVzz/h, for the isotope's tabulated quadrupole moment Q (Stone, IAEA, INDC(NDS)-0833, 2021).", "Spin–orbit coupling is left out, which can move the gradients at and beside Pb. In our tests it moved some heavy elements' by next to nothing, and Bi's in Bi₂Se₃ by over half.", "We haven't compared a gradient at Pb with measurement, so the known error doesn't cover it.", "The remaining notes are on the crystal's structure and ground state.", "The gap in r²SCAN is typically 20 to 30% too narrow, by our tests.", "With spin–orbit coupling a gap in r²SCAN is usually too narrow, so it needn't be nearer the real one than the gap without."], "caution": "Some of these results are doubtful; see the notes after them.", "values": {"sites": {"Cs": {"Vzz_1e21_V_per_m2": 10.4, "asymmetry": 0.0, "isotope": "133Cs", "quadrupole_coupling_size_MHz": 0.865, "highest_NQR_line_MHz": 0.185}, "Pb": {"Vzz_1e21_V_per_m2": 12.6, "asymmetry": 0.0}, "C": {"Vzz_1e21_V_per_m2": 2.89, "asymmetry": 0.0}, "O": {"Vzz_1e21_V_per_m2": -12.9, "asymmetry": 0.95, "Vzz_axis": "at right angles to c", "isotope": "17O", "quadrupole_coupling_size_MHz": 7.99, "highest_NQR_line_MHz": 2.13}}}, "structure": {"cell": {"a": 5.794, "c": 20.062}, "sites": [["Cs", "6c", 0, 0, 0.2116], ["Pb", "3a", 0, 0, 0], ["C", "6c", 0, 0, 0.4073], ["O", "18h", 0.1288, 0.8712, 0.5919]], "relaxed_in": "r²SCAN", "starting_structure": "a calculated one, made by putting other elements into a structure from the Materials Project or the Crystallography Open Database and relaxing it with the learned potential PET-OMat"}, "ground_state": {"method": "r²SCAN", "program": "dft", "energy_above_hull_meV_per_atom": 31, "magnetic_order": "none"}, "notes_on_the_results": {"notes": ["By Löwdin's projections, O's p orbital along the axis of Vzz holds 1.81 electrons, and the two across it 1.52 each on average. These counts move charge from anions to cations, so they compare only between sites with like neighbours, and to about 0.03 electron. In our tests such counts followed large changes of a gradient, but not always those of about 10%.", "Where the asymmetry is near 1, Vzz's sign and axis say little."]}, "run_times": {"this_property": ["r²SCAN single point with electric field gradients (11 atoms, 200 k-points): 11 s on 4 vCPUs (Intel Xeon).", "r²SCAN single point (11 atoms, 200 k-points): 14 s on 4 vCPUs (Intel Xeon).", "Together these used 1.7 vCPU-minutes."]}}